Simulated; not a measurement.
{"material": "amorphous Si₆₆Al₁₄Ti₁₂B₈ oxide", "family": "silicate glasses and oxynitrides", "design": {"base": "Si", "second": "Al", "second_percent": 14, "third": "B", "third_percent": 8, "fourth": "Ti", "fourth_percent": 12, "nitrogen": 0}, "nominal_atomic_percent": {"Al": 4.84, "B": 2.77, "O": 65.4, "Si": 22.84, "Ti": 4.15}, "method": "One cell of this glass, which learned potentials quenched from the melt and DFT then relaxed. One cell's values scatter about the glass's. Springs kept the hot anions from pairing. So fast a quench leaves more disorder than a real glass has, and the composition may really crystallise or unmix. VASP then calculated the cells in r²SCAN+rVV10 at one k-point, without spin. A cell counts as relaxed if no force is over 0.15 eV/Å. A learned potential proposes how the ions follow a strain or a field, and directions in which it slides are pinned. That can leave one cell's modulus a fifth too high. The moduli are Voigt's averages, an upper bound. Neighbours are counted within 1.32 times the cation's usual distance to its three nearest anions, and their means are over the cations. The mean bond length averages each kind of bond's median. The formation energy is from the elements' crystals and molecules, whose runs had their own cutoff and k-meshes, with no correction. The electrons' responses are plain r²SCAN's. The spectrum is of independent electrons on a finer mesh, with the empty bands raised by HSE06's shift. Tauc's line is fitted where α is 30,000 to 100,000 per cm, and no gap is given where it ends well below the cells' lowest transitions. The index is at 633 nm, from ε∞ in a finite field, with that spectrum's dispersion.", "check_against_measurements": {"summary": "Against measurements on dense films and bulk glasses of oxides and oxynitrides, this method's mean error, and its root-mean-square error in a change, were: density 1% low and 5% (45 cases); Young's modulus 18% low and 21% (29 cases); index 1% high and 3% (34 cases); dielectric constant κ 3% low and 37% (76 cases); Tauc gap 13% low and 23% (31 cases, and 1 with no value). Over amorphous materials of all sorts, they were 1% high and 2% for 50 bond lengths, and 1% high and 13% for 53 coordination numbers. No formation energy or thermal conductivity was compared.", "properties": {"density": {"bar": "met", "least_change_taken_as_resolved": "12%"}, "Young's modulus": {"bar": "missed, with an error in a change of 21% (23% among films), against a bar of 11% and 64% for predicting no change", "least_change_taken_as_resolved": "26%"}, "refractive index": {"bar": "missed, with an error in a change of 4.1% among films, against a bar of 3.5% and 19% for predicting no change", "least_change_taken_as_resolved": "7%"}, "dielectric constant κ": {"bar": "missed, with an error in a change of 37% (45% among films), against a bar of 15% and 90% for predicting no change", "least_change_taken_as_resolved": "45%"}, "Tauc gap": {"bar": "missed, with an error in a change of 23%, against a bar of 9% and 39% for predicting no change", "least_change_taken_as_resolved": "26%"}, "mean bond length": {"bar": "missed, with an error in a change of 2.7% among films, against a bar of 2% and 22% for predicting no change", "least_change_taken_as_resolved": "4%"}, "mean coordination number": {"bar": "missed, with an error in a change of 13% (15% among films), against a bar of 10% and 69% for predicting no change", "least_change_taken_as_resolved": "17%"}}}, "atoms_in_the_cell": {"Al": 5, "B": 3, "O": 66, "Si": 23, "Ti": 4}, "density_g_per_cm3": 2.461, "youngs_modulus_gpa": 62.902, "mean_coordination": 4.0, "mean_bond_length_angstrom": 1.653, "formation_energy_ev_per_atom": -2.975, "bulk_modulus_gpa": 33.365, "shear_modulus_gpa": 26.524, "failures": [], "structure_from_the_learned_potential": {"cubic_cell_side_angstrom": 11.27, "positions_angstrom": {"Al": [[2.242, 9.042, 9.746], [4.306, 8.123, 0.254], [3.096, 1.304, 4.368], [10.844, 2.291, 9.123], [10.868, 6.822, 6.359]], "B": [[2.721, 7.614, 2.525], [0.385, 0.071, 0.251], [5.744, 1.728, 3.374]], "O": [[7.073, 7.831, 8.989], [9.675, 1.172, 3.228], [9.236, 6.168, 6.17], [3.098, 3.371, 1.248], [1.137, 9.913, 8.797], [4.137, 1.226, 0.029], [5.286, 3.624, 11.244], [0.116, 0.08, 1.571], [6.272, 10.877, 1.634], [4.81, 1.415, 4.269], [10.889, 11.211, 5.758], [0.504, 3.15, 1.262], [2.118, 2.3, 3.361], [10.003, 2.889, 7.679], [1.585, 7.551, 10.119], [7.792, 1.369, 0.429], [8.209, 6.145, 3.689], [2.107, 8.848, 2.748], [4.565, 9.52, 3.28], [10.721, 11.029, 10.568], [0.288, 6.528, 7.987], [6.069, 10.264, 5.665], [11.012, 0.773, 8.22], [7.022, 1.344, 6.668], [1.649, 0.344, 11.067], [7.593, 10.161, 10.697], [1.049, 2.924, 9.707], [6.218, 5.971, 10.607], [7.325, 4.059, 7.822], [6.649, 10.48, 8.15], [8.889, 10.535, 1.614], [6.948, 4.954, 1.69], [8.054, 1.714, 9.097], [8.639, 10.035, 5.391], [6.694, 5.324, 5.676], [7.777, 3.869, 10.741], [2.302, 5.216, 9.331], [3.228, 7.311, 1.321], [2.797, 6.788, 3.619], [4.67, 0.778, 7.289], [9.023, 2.138, 5.51], [3.389, 9.774, 10.926], [5.048, 3.55, 6.74], [5.732, 8.434, 1.152], [7.249, 7.819, 5.599], [4.497, 7.713, 9.818], [7.07, 1.494, 3.7], [1.457, 3.868, 7.354], [10.794, 8.529, 5.935], [2.595, 10.927, 4.461], [9.615, 9.754, 8.616], [10.521, 9.907, 3.585], [11.243, 5.481, 10.479], [5.422, 2.284, 2.158], [1.377, 4.828, 2.822], [0.499, 2.655, 5.353], [3.446, 2.77, 8.596], [5.464, 5.915, 8.031], [8.556, 3.587, 3.384], [7.086, 9.161, 3.419], [9.91, 2.657, 10.605], [3.13, 11.146, 1.954], [0.549, 6.132, 5.055], [9.553, 5.031, 1.509], [2.932, 2.176, 6.03], [2.585, 4.564, 5.058]], "Si": [[7.921, 6.362, 5.299], [10.251, 9.804, 5.197], [10.958, 10.578, 8.983], [8.315, 4.972, 2.589], [3.041, 10.076, 3.196], [3.123, 0.018, 0.372], [1.766, 5.678, 4.159], [7.627, 11.054, 0.77], [6.526, 4.638, 0.16], [0.991, 6.241, 9.396], [1.806, 3.382, 2.233], [5.802, 6.866, 9.317], [8.538, 2.084, 3.918], [6.079, 4.776, 7.056], [7.238, 9.318, 5.019], [2.127, 3.705, 8.825], [8.278, 2.363, 10.544], [10.107, 11.042, 2.527], [4.465, 2.593, 0.899], [1.814, 3.434, 5.87], [4.143, 2.3, 7.21], [6.092, 0.052, 6.89], [5.901, 9.453, 2.371]], "Ti": [[7.815, 9.492, 9.064], [10.65, 1.612, 6.281], [10.677, 4.219, 0.349], [8.131, 2.536, 7.434]]}}, "structure_relaxed_by_dft": {"cubic_cell_side_angstrom": 11.161, "positions_angstrom": {"Al": [[2.556, 8.754, 9.651], [4.419, 7.938, 0.268], [3.045, 1.183, 4.393], [10.722, 1.933, 9.208], [10.762, 6.758, 6.315]], "B": [[2.765, 7.445, 2.458], [0.522, 0.234, 0.205], [5.686, 1.693, 3.404]], "O": [[6.946, 7.827, 8.914], [9.599, 1.206, 3.134], [9.121, 6.115, 6.142], [2.956, 3.172, 1.242], [1.408, 9.77, 8.836], [4.277, 1.167, 0.08], [5.109, 3.691, 0.038], [0.132, 0.049, 1.471], [6.149, 10.773, 1.59], [4.755, 1.358, 4.303], [10.844, 11.14, 5.514], [0.371, 2.997, 1.32], [2.028, 2.147, 3.4], [9.845, 2.586, 7.756], [1.565, 7.46, 10.104], [7.509, 1.522, 0.427], [8.162, 6.143, 3.637], [2.146, 8.693, 2.613], [4.582, 9.271, 3.211], [10.801, 0.227, 10.251], [0.291, 6.488, 7.931], [5.969, 10.18, 5.548], [0.067, 0.684, 7.938], [6.886, 1.428, 6.469], [1.812, 0.392, 11.011], [7.465, 10.222, 10.479], [0.921, 2.853, 9.746], [5.811, 6.102, 10.546], [7.298, 4.134, 7.684], [6.835, 10.409, 7.905], [8.78, 10.56, 1.44], [6.802, 5.079, 1.655], [7.672, 1.792, 8.997], [8.572, 9.977, 5.394], [6.56, 5.285, 5.547], [7.526, 4.031, 10.535], [2.254, 5.115, 9.321], [3.35, 7.089, 1.299], [2.789, 6.664, 3.587], [4.64, 0.717, 7.304], [8.962, 2.176, 5.445], [3.493, 9.615, 10.974], [4.94, 3.501, 6.773], [5.872, 8.286, 1.099], [7.147, 7.764, 5.554], [4.288, 7.808, 9.572], [7.015, 1.393, 3.67], [1.393, 3.76, 7.369], [10.716, 8.46, 5.841], [2.629, 10.665, 4.499], [9.729, 9.65, 8.633], [10.316, 9.768, 3.439], [11.071, 5.426, 10.395], [5.356, 2.346, 2.236], [1.351, 4.685, 2.843], [0.44, 2.739, 5.291], [3.345, 2.648, 8.628], [5.342, 5.918, 7.884], [8.333, 3.573, 3.318], [7.142, 9.125, 3.36], [9.631, 2.676, 10.483], [3.181, 11.058, 2.041], [0.549, 6.029, 5.041], [9.407, 4.966, 1.443], [2.86, 2.084, 6.042], [2.613, 4.5, 5.087]], "Si": [[7.825, 6.311, 5.237], [10.165, 9.719, 5.072], [11.131, 10.455, 8.812], [8.184, 4.972, 2.528], [3.071, 9.884, 3.182], [3.25, 11.134, 0.446], [1.765, 5.564, 4.149], [7.459, 11.079, 0.694], [6.303, 4.754, 0.157], [0.963, 6.179, 9.356], [1.693, 3.211, 2.26], [5.63, 6.908, 9.126], [8.451, 2.077, 3.87], [5.982, 4.743, 6.949], [7.187, 9.258, 4.968], [2.027, 3.594, 8.855], [7.994, 2.496, 10.399], [9.99, 10.966, 2.412], [4.414, 2.561, 0.95], [1.787, 3.388, 5.876], [4.057, 2.225, 7.236], [6.056, 0.091, 6.755], [5.932, 9.317, 2.322]], "Ti": [[7.864, 9.43, 8.946], [10.594, 1.585, 6.215], [10.535, 4.114, 0.316], [8.011, 2.541, 7.333]]}}, "run_times": ["melt and quench on the learned potential PET-MAD-S 1.6 (with VASP's single points, to correct its pressure), 6 runs (99 to 101 atoms): 3,192 to 3,890 s each on 4 vCPUs (Intel Xeon).", "r²SCAN+rVV10 relaxation in VASP, 6 runs (99 to 101 atoms): 365 to 1,786 s each on 16 vCPUs (AMD EPYC, Intel Xeon).", "r²SCAN response to a field in VASP, 4 runs (99 to 101 atoms): 760 to 2,585 s each on 16 vCPUs (AMD EPYC, Intel Xeon).", "r²SCAN+rVV10 force constants in VASP, 4 runs (99 to 101 atoms): 443 to 706 s each on 16 vCPUs (AMD EPYC, Intel Xeon).", "r²SCAN+rVV10 elastic constants in VASP, 6 runs (99 to 101 atoms): 954 to 1,400 s each on 16 vCPUs (AMD EPYC, Intel Xeon).", "HSE06 levels in VASP, 4 runs (99 to 101 atoms): 122 to 220 s each on 16 vCPUs (AMD EPYC, Intel Xeon).", "r²SCAN optical spectrum in VASP, 4 runs (99 to 101 atoms): 680 to 954 s each on 16 vCPUs (AMD EPYC).", "r²SCAN response to a field in VASP (again, by damped steps, as the Born charges had missed their sum rule), 2 runs (101 atoms): 1,017 to 2,738 s each on 16 vCPUs (AMD EPYC, Intel Xeon)."]}